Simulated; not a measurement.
{"formula": "Ba4Y2Cu7O15", "space_group": "Cmmm", "property": "electric field gradients and quadrupole couplings", "method": {"name": "r²SCAN", "program": "dft", "known_error": "In our tests on 74 crystals, none a known magnet or with a U, 83 quadrupole couplings lay typically 10% from the measured ones, but small ones can be far off, and in four salts with nearly degenerate d orbitals Fe's Mössbauer splittings were mostly 1.6 to 3 times too large."}, "notes": ["The gradients are for atoms at rest. Vzz is the tensor's principal value of largest size. A coupling is the size of eQVzz/h, for the isotope's tabulated quadrupole moment Q (Stone, IAEA, INDC(NDS)-0833, 2021). A site's number counts its element's sites in the structure's order.", "The gradients are those of the magnetic state, whose order, uneven filling of the orbitals or slight distortion can give a site a gradient or an asymmetry that the structure's symmetry forbids. Where it makes a site's atoms differ, the largest is given. An NQR line leaves out the hyperfine field of that order, which would split it.", "The remaining notes are on the crystal's structure and ground state.", "Without a U, r²SCAN can turn an insulating oxide or halide with moments into a metal.", "r²SCAN can give a metal moments that are too large, or that the real one lacks, and can choose the wrong order."], "caution": "Some of these results are doubtful; see the notes after them.", "values": {"sites": {"Ba1": {"Vzz_1e21_V_per_m2": 10.7, "asymmetry": 0.96, "isotope": "137Ba", "quadrupole_coupling_size_MHz": 61.2, "highest_NQR_line_MHz": 34.9}, "Ba2": {"Vzz_1e21_V_per_m2": 10.3, "asymmetry": 0.61, "isotope": "137Ba", "quadrupole_coupling_size_MHz": 58.8, "highest_NQR_line_MHz": 31.2}, "Y": {"Vzz_1e21_V_per_m2": -1.82, "asymmetry": 0.3}, "Cu1": {"Vzz_1e21_V_per_m2": 6.73, "asymmetry": 0.62, "Vzz_axis": "along c (towards a neighbouring O)", "isotope": "63Cu", "quadrupole_coupling_size_MHz": 35.8, "highest_NQR_line_MHz": 19.0}, "Cu2": {"Vzz_1e21_V_per_m2": 6.25, "asymmetry": 0.74, "Vzz_axis": "along a (towards a neighbouring O)", "isotope": "63Cu", "quadrupole_coupling_size_MHz": 33.3, "highest_NQR_line_MHz": 18.1}, "Cu3": {"Vzz_1e21_V_per_m2": -6.63, "asymmetry": 0.12, "Vzz_axis": "along b", "isotope": "63Cu", "quadrupole_coupling_size_MHz": 35.3, "highest_NQR_line_MHz": 17.7}, "Cu4": {"Vzz_1e21_V_per_m2": -8.14, "asymmetry": 0.04, "Vzz_axis": "along b", "isotope": "63Cu", "quadrupole_coupling_size_MHz": 43.3, "highest_NQR_line_MHz": 21.6}, "O1": {"Vzz_1e21_V_per_m2": 18.7, "asymmetry": 0.43, "isotope": "17O", "quadrupole_coupling_size_MHz": 11.6, "highest_NQR_line_MHz": 3.35}, "O2": {"Vzz_1e21_V_per_m2": 11.3, "asymmetry": 0.21, "isotope": "17O", "quadrupole_coupling_size_MHz": 7.0, "highest_NQR_line_MHz": 2.08}, "O3": {"Vzz_1e21_V_per_m2": 11.5, "asymmetry": 0.22, "isotope": "17O", "quadrupole_coupling_size_MHz": 7.13, "highest_NQR_line_MHz": 2.12}, "O4": {"Vzz_1e21_V_per_m2": 11.6, "asymmetry": 0.2, "isotope": "17O", "quadrupole_coupling_size_MHz": 7.2, "highest_NQR_line_MHz": 2.14}, "O5": {"Vzz_1e21_V_per_m2": 11.2, "asymmetry": 0.22, "isotope": "17O", "quadrupole_coupling_size_MHz": 6.91, "highest_NQR_line_MHz": 2.05}, "O6": {"Vzz_1e21_V_per_m2": 11.4, "asymmetry": 0.88, "isotope": "17O", "quadrupole_coupling_size_MHz": 7.06, "highest_NQR_line_MHz": 1.9}, "O7": {"Vzz_1e21_V_per_m2": 12.3, "asymmetry": 0.2, "isotope": "17O", "quadrupole_coupling_size_MHz": 7.64, "highest_NQR_line_MHz": 2.27}, "O8": {"Vzz_1e21_V_per_m2": 12.8, "asymmetry": 0.3, "isotope": "17O", "quadrupole_coupling_size_MHz": 7.93, "highest_NQR_line_MHz": 2.34}}}, "structure": {"cell": {"a": 3.84, "b": 50.341, "c": 3.864}, "sites": [["Ba", "4i", 0, 0.042, 0], ["Ba", "4i", 0, 0.188, 0], ["Y", "4i", 0, 0.1152, 0], ["Cu", "2c", 0.5, 0, 0.5], ["Cu", "4j", 0, 0.27, 0.5], ["Cu", "4j", 0, 0.3518, 0.5], ["Cu", "4j", 0, 0.4182, 0.5], ["O", "2b", 0.5, 0, 0], ["O", "4i", 0, 0.3558, 0], ["O", "4i", 0, 0.4125, 0], ["O", "4j", 0, 0.0869, 0.5], ["O", "4j", 0, 0.1434, 0.5], ["O", "4j", 0, 0.2328, 0.5], ["O", "4j", 0, 0.3061, 0.5], ["O", "4j", 0, 0.4632, 0.5]], "relaxed_in": "r²SCAN", "starting_structure": "a calculated one from the Materials Project"}, "ground_state": {"method": "r²SCAN", "program": "dft", "energy_above_hull_meV_per_atom": 4, "magnetic_order": "antiferromagnetic"}, "notes_on_the_results": {"notes": ["By Löwdin's projections, Cu1's d orbitals hold 9.26 electrons, and dxy + dx²−y² − (dxz + dyz)/2 − dz² is +0.23, with z along the axis of Vzz; Cu3's d orbitals hold 9.31 electrons, and dxy + dx²−y² − (dxz + dyz)/2 − dz² is −0.46, with z along the axis of Vzz; Cu4's d orbitals hold 9.31 electrons, and dxy + dx²−y² − (dxz + dyz)/2 − dz² is −0.46, with z along the axis of Vzz. These counts move charge from anions to cations, so they compare only between sites with like neighbours, and to about 0.03 electron. A positive imbalance makes Vzz more positive, but uneven p orbitals, which aren't counted, often outweigh it.", "At Ba1, Ba2, Y, O1, O2, O3, O4, O5, O6, O7 and O8, a coarser mesh of k-points may change the gradient by up to a quarter, or by 0.04 × 10²¹ V/m² where it is small.", "Where the asymmetry is near 1, Vzz's sign and axis say little."]}, "run_times": {"this_property": ["r²SCAN single point with electric field gradients, 2 runs (56 atoms, spin-polarised): 2.2 min (72 k-points) and 4.5 min (144 k-points) on 16 vCPUs (AMD EPYC).", "r²SCAN single point (56 atoms, 128 k-points, spin-polarised): 4.2 min on 16 vCPUs (AMD EPYC).", "Together these used 2.9 vCPU-hours."]}}